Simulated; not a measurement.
{"material": "amorphous Fe₇₂Co₁₈B₁₀", "nominal_atomic_percent": {"B": 10.0, "Co": 18.0, "Fe": 72.0}, "how_its_cells_were_made": "The learned potential PET-OMat-S 1.0 cooled 4 melts of about 100 atoms (starting temperature 2800 to 2900 K) at 77 to 80 K/ps, with its pressure corrected to DFT's, to 45% of their starting temperature, and then to 300 K in a few ps. VASP, in r²SCAN at one k-point, with collinear spin from a ferromagnetic start, then relaxed each glass's atoms and volume at 0 K. So fast a quench leaves more disorder than a real glass has, and the composition may really crystallise or unmix.", "cell": "Number 1 of 4. One cell's values scatter about the glass's.", "atoms_in_the_cell": {"B": 10, "Co": 18, "Fe": 72}, "structure": {"method": "A learned potential's quench, relaxed in r²SCAN by VASP.", "cubic_cell_side_angstrom": 10.394, "positions_angstrom": {"B": [[1.91, 0.61, 0.89], [1.07, 0.35, 5.22], [0.66, 7.19, 2.26], [7.96, 0.24, 8.05], [5.09, 0.39, 9.82], [8.4, 1.9, 8.0], [8.55, 2.51, 4.61], [8.9, 7.32, 7.48], [2.77, 9.32, 7.58], [3.85, 2.33, 7.89]], "Co": [[5.56, 7.28, 9.98], [5.42, 4.85, 9.68], [9.18, 7.07, 3.19], [4.18, 1.83, 5.94], [2.48, 6.18, 2.12], [3.0, 10.02, 5.55], [2.28, 5.49, 5.91], [10.32, 8.44, 9.1], [6.04, 9.54, 2.82], [0.78, 6.28, 4.34], [8.25, 3.27, 6.48], [10.31, 1.84, 6.23], [3.75, 10.06, 1.22], [6.98, 3.43, 0.88], [2.14, 1.96, 4.56], [6.39, 2.8, 5.24], [4.61, 6.45, 5.83], [0.01, 4.72, 6.35]], "Fe": [[2.94, 2.03, 1.96], [8.59, 4.73, 4.4], [2.52, 7.77, 5.81], [8.53, 9.6, 10.03], [2.05, 7.54, 8.54], [6.79, 7.86, 6.22], [4.25, 0.32, 7.86], [1.73, 8.62, 0.96], [8.81, 9.15, 6.86], [1.6, 0.13, 3.01], [4.54, 8.41, 7.1], [8.14, 5.37, 2.03], [8.72, 2.99, 2.53], [1.76, 10.06, 9.33], [4.61, 2.54, 3.57], [7.09, 1.11, 9.76], [7.73, 7.71, 8.99], [6.13, 9.43, 0.43], [0.82, 9.46, 6.97], [3.68, 5.87, 7.92], [1.94, 4.13, 0.8], [4.75, 8.37, 4.46], [6.96, 1.28, 3.62], [6.68, 6.83, 3.73], [1.43, 4.97, 8.61], [8.2, 5.44, 7.2], [3.36, 1.42, 9.94], [10.01, 0.63, 8.5], [5.81, 5.83, 1.5], [9.08, 2.09, 10.36], [8.02, 0.41, 1.72], [6.31, 9.48, 8.3], [4.05, 4.12, 5.16], [0.57, 2.39, 2.02], [9.69, 0.86, 3.77], [5.32, 2.53, 9.5], [7.97, 9.19, 4.18], [6.11, 6.25, 7.92], [2.39, 4.09, 3.35], [5.21, 3.94, 7.32], [4.47, 7.88, 1.86], [2.33, 8.26, 3.36], [5.5, 1.43, 1.45], [7.41, 7.93, 1.63], [9.74, 6.01, 8.86], [1.06, 6.34, 0.2], [0.15, 5.05, 2.42], [6.48, 5.21, 5.51], [9.45, 7.24, 0.69], [9.89, 9.08, 2.31], [0.23, 3.39, 4.41], [6.32, 4.13, 3.18], [8.86, 6.97, 5.4], [2.02, 1.12, 7.31], [7.51, 3.63, 8.88], [3.31, 3.79, 9.18], [6.33, 1.69, 7.42], [0.16, 8.9, 4.71], [4.06, 0.24, 3.55], [8.13, 0.82, 5.9], [3.45, 6.14, 10.36], [10.01, 3.3, 8.22], [7.61, 5.72, 10.17], [0.41, 7.03, 6.82], [4.39, 3.85, 1.31], [2.17, 3.38, 6.79], [9.82, 4.35, 0.22], [3.92, 8.86, 9.56], [5.73, 10.36, 5.6], [1.16, 2.28, 9.83], [10.38, 0.22, 0.64], [4.29, 5.87, 3.53]]}}, "density": {"method": "The volume that VASP's r²SCAN gave after the learned potential's quench.", "known_error": "Against 31 measured amorphous metals it was 3% high on average, and its root-mean-square error in a change was 9%.", "g_per_cm3": 7.68}}